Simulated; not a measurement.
{"formula": "SrCN2", "space_group": "R-3m", "property": "relaxed structure and ground state", "method": {"name": "PBE", "program": "dft", "in_general": "The crystal is relaxed with density functional theory in a plane-wave PAW code, using PBE, a GGA functional, with spin. DFT starts from a learned potential's guess (PET-MAD or PET-OMat) where that lies near the starting structure, and from the starting structure too where the guess goes far. A few collinear magnetic orders are tried wherever a moment survives, and the relaxation keeps the starting symmetry unless such an order lowers it. All this is at 0 K, for perfectly ordered crystals, without zero-point energy, spin–orbit coupling, a Hubbard U or long-range dispersion forces."}, "structure": {"cell": {"a": 4.003, "c": 15.158}, "sites": [["Sr", "3a", 0, 0, 0], ["C", "3b", 0, 0, 0.5], ["N", "6c", 0, 0, 0.4183]], "relaxed_in": "PBE", "starting_structure": "a measured one from the Crystallography Open Database", "before_relaxation": {"space_group": "R-3m", "cell": {"a": 3.973, "c": 15.028}, "sites": [["Sr", "3a", 0, 0, 0], ["C", "3b", 0, 0, 0.5], ["N", "6c", 0, 0, 0.418]]}}, "values": {"volume_Å3_per_atom": 17.53, "density_g_per_cm3": 3.02, "formation_energy_eV_per_atom": -0.843, "band_gap_eV": 3.22, "least_direct_gap_eV": 4.18, "magnetic_order": "none"}, "measured": ["Measured at an unlisted temperature: a = 3.973 Å and c = 15.028 Å (Liao and Dronskowski, Acta Crystallographica E, 2004; COD 2204347). The relaxed volume is 2.4% larger. In the measured cell, the relaxed fractional coordinates put every atom within 0.01 Å of its measured place."], "notes_on_the_results": {"notes": ["Relaxed SrCN₂: space group R-3m, 4 atoms in the primitive cell, 17.53 Å³ per atom, 3.02 g/cm³", "Neighbours: Sr has 6 N at 2.65 Å [SrN₆ octahedron, angles 82 to 98°]. C has 2 N at 1.24 Å (180° apart). N has 1 C at 1.24 Å and 3 Sr at 2.65 Å.", "Formation energy: −0.843 eV per atom, from fcc Sr (space group Fm-3m), graphite (space group P6_3/mmc) and N₂ molecules.", "Magnetism: no moments survive from a start with parallel spins.", "Band gap (PBE): 3.22 eV, indirect, from the zone-boundary point k = (0, 0, 1.5) to Γ. The least direct gap is 4.18 eV, at a point near k = (0, 0.03, 0.52). Here k is in the reciprocal axes of the conventional cell."]}, "run_times": {"this_calculation": ["PBE single point, 2 runs (4 atoms): 3 s (196 k-points, spin-polarised) and 4 s (675 k-points) on 4 vCPUs (AMD EPYC).", "PBE relaxation (4 atoms, 196 k-points, 5 steps): 4 s on 4 vCPUs (AMD EPYC).", "PBE single point with band energies, 2 runs (4 atoms, 196 k-points): 3 s (bands at 24 k-points) and 4 s (bands at 91 k-points) on 4 vCPUs (AMD EPYC).", "Together these used 72 vCPU-seconds."]}}